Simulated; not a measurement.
{"formula": "K2PmTbSe4", "space_group": "P2/m", "property": "electric field gradients and quadrupole couplings", "method": {"name": "r²SCAN+rVV10", "program": "our DFT code", "known_error": "In our tests on 74 crystals, 83 quadrupole couplings of various elements lay typically 10% from the measured ones, and within 25% four times in five, though small ones can be far off."}, "notes": ["The gradients are for atoms at rest. Vzz is the tensor's principal value of largest size. A coupling is the size of eQVzz/h, for the isotope's tabulated quadrupole moment Q (Stone, IAEA, INDC(NDS)-0833, 2021). A site's number counts its element's sites in the structure's order.", "Any hyperfine field from the 4f moments of Pm and Tb is left out.", "The remaining notes are on the crystal's structure and ground state.", "Pm and Tb are calculated as trivalent, with their 4f electrons held in the core, so those moments and levels are left out. Their PAW files are pslibrary's, regenerated with an added f projector that was set by agreement with VASP.", "The gap in r²SCAN+rVV10 is usually too narrow, but the 4f levels that are left out, above all Pr's and Tb's, can really lie inside a wide gap, and make the real one narrower still."], "values": {"sites": {"K1": {"Vzz_1e21_V_per_m2": -1.22, "asymmetry": 0.07, "Vzz_axis": "at 47° to its shortest bond (to Se)", "isotope": "39K", "quadrupole_coupling_size_MHz": 1.77, "highest_NQR_line_MHz": 0.888}, "K2": {"Vzz_1e21_V_per_m2": -1.35, "asymmetry": 0.09, "Vzz_axis": "at 46° to its shortest bond (to Se)", "isotope": "39K", "quadrupole_coupling_size_MHz": 1.96, "highest_NQR_line_MHz": 0.982}, "Pm": {"Vzz_1e21_V_per_m2": null}, "Tb": {"Vzz_1e21_V_per_m2": null}, "Se1": {"Vzz_1e21_V_per_m2": 1.11, "asymmetry": 0.71}, "Se2": {"Vzz_1e21_V_per_m2": -1.15, "asymmetry": 0.62}}}, "structure": {"cell": {"a": 7.334, "b": 4.233, "c": 7.948, "beta": 107.91}, "sites": [["K", "1a", 0, 0, 0], ["K", "1e", 0.5, 0.5, 0], ["Pm", "1f", 0, 0.5, 0.5], ["Tb", "1g", 0.5, 0, 0.5], ["Se", "2m", 0.2424, 0, 0.712], ["Se", "2n", 0.2683, 0.5, 0.2905]], "relaxed_in": "r²SCAN+rVV10", "starting_structure": "a calculated one from the Alexandria database"}, "ground_state": {"method": "r²SCAN+rVV10", "program": "our DFT code", "energy_above_hull_meV_per_atom": 2, "magnetic_order_without_4f_moments": "none"}, "notes_on_the_results": {"notes": ["In 10²¹ V/m², Vzz comes out as +2.71 (asymmetry 0.33) at Pm and +2.12 (asymmetry 0.23) at Tb. That isn't given as a value, since the 4f electrons are frozen as a round shell, which leaves out their own gradient."]}, "run_times": {"this_property": ["Our DFT code, r²SCAN+rVV10 single point with electric field gradients (8 atoms, 168 k-points): 30 s on 4 vCPUs (Intel Xeon)."]}}